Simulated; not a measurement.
{"formula": "N2H4·H2O", "space_group": "P3_121", "property": "orbital make-up of the electronic states", "method": {"name": "r²SCAN+rVV10, with Löwdin's projections of the states", "program": "our DFT code", "known_error": "In our tests on 61 crystals, our DFT code and VASP agreed within 0.05 eV on a centre and 1 point on a share nine times in ten, but another choice of orbitals often changes a share by 10 to 60% of itself, and typically moves a centre by 0.1 eV, or by 0.3 for an early metal's d and 0.7 for a metal's p."}, "notes": ["Our DFT code projects the states on free atoms' orbitals, made orthogonal by Löwdin's method, and our own script averages over energy, so counts and shares are approximate.", "A shell's centre is the mean energy of the middle 80% of its filled states, over all its element's atoms, and its marks are the means around their 10% and 90% points. Its count includes its share of the bonds, so a formally empty shell has one too.", "What a shell has below the lowest energy that is counted, as in the 2s bands of N, O and F, is left out, so its count can be short.", "Energies are from the valence-band top, and states are counted down to −12 eV. A shell may have gaps between its marks, so its centre is a mean and needn't be a level. Weight in a distant band can pull a mark far out, and the centre too.", "The shares of the highest filled and the lowest empty state are means over any states that are degenerate with them. Those within 0.3 eV can differ, since a flatter band nearby can outweigh that state.", "The rest of the states lies in shells that aren't named, such as most elements' outer s, or in no orbital, as between the atoms.", "The remaining notes are on the crystal's structure and ground state.", "In a crystal of molecules, the gap in r²SCAN+rVV10 was typically 35 to 45% narrower than by G₀W₀ in our tests."], "structure": {"cell": {"a": 4.775, "c": 10.586}, "sites": [["O", "3a", 0.272, 0, "1/3"], ["N", "6c", 0.1661, 0.4116, 0.188], ["H", "6c", 0.075, 0.8525, 0.384], ["H", "6c", 0.1556, 0.6907, 0.777], ["H", "6c", 0.2196, 0.6273, 0.2289]], "relaxed_in": "r²SCAN+rVV10", "starting_structure": "a calculated one from the Materials Cloud three-dimensional crystals database, as copied in the data set Massive Atomic Diversity"}, "values": {"filled_shells": {"O 2p": {"electrons_per_atom": 5.1, "centre_eV": -3.36, "lower_mark_eV": -7.3, "upper_mark_eV": -0.9}, "N 2p": {"electrons_per_atom": 3.8, "centre_eV": -4.27, "lower_mark_eV": -7.3, "upper_mark_eV": -0.3}, "H 1s": {"electrons_per_atom": 0.4, "centre_eV": -6.17, "lower_mark_eV": -7.5, "upper_mark_eV": -2.0}}, "shares_within_0.3_eV_of_the_valence_band_top_percent": {"N 2p": 68, "O 2p": 21, "H 1s": 5, "the rest": 6}, "shares_within_0.3_eV_of_the_conduction_band_bottom_percent": {"H 1s": 52, "N 2p": 9, "O 2p": 1, "the rest": 38}, "shares_of_the_highest_filled_state_percent": {"N 2p": 71, "O 2p": 19, "H 1s": 5, "the rest": 6}, "shares_of_the_lowest_empty_state_percent": {"H 1s": 54, "N 2p": 8, "the rest": 38}}, "ground_state": {"method": "r²SCAN+rVV10", "program": "our DFT code", "energy_above_hull_meV_per_atom": 141, "magnetic_order": "none"}, "run_times": {"this_property": ["Our DFT code, r²SCAN+rVV10 single point with density of states (27 atoms, 108 k-points, 1,176-point k-mesh for the density of states): 19 s on 16 vCPUs (AMD EPYC)."]}}